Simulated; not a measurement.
{"formula": "ThAu2Ge2", "space_group": "I4/mmm", "property": "plasma frequency and Fermi velocity", "method": {"name": "r²SCAN", "program": "The DFT code and BoltzTraP2 26.3.1", "known_error": "In our tests on 28 metals, its plasma frequencies missed the measured ones by 13% in the median and were mostly too high, most of all in the magnets Fe and FeSn, at 1.7 and 2.6 times the measured."}, "notes": ["BoltzTraP2 interpolated the bands from 3520 irreducible k-points. The sums over the Fermi surface are at 300 K, without spin–orbit coupling. The plasma frequency is Drude's, unscreened. All electrons are taken to have one mean free path λ, which isn't calculated. Correlations that make electrons heavier are left out."], "structure": {"cell": {"a": 4.454, "c": 10.298}, "sites": [["Th", "2a", 0, 0, 0], ["Au", "4d", 0, 0.5, 0.25], ["Ge", "4e", 0, 0, 0.3831]], "relaxed_in": "r²SCAN", "starting_structure": "a calculated one from the Materials Project"}, "values": {"plasma_frequency_eV": 3.95, "rms_fermi_velocity_1e5_m_per_s": 6.25, "resistivity_times_mean_free_path_1e-16_ohm_m2": 20.7, "lowest_plasma_frequency_eV": 3.46, "highest_plasma_frequency_eV": 4.17, "resistivity_times_mean_free_path_along_best_axis_1e-16_ohm_m2": 18.5, "resistivity_times_mean_free_path_along_worst_axis_1e-16_ohm_m2": 27.0}, "ground_state": {"method": "r²SCAN", "program": "dft", "energy_above_hull_meV_per_atom": 72, "magnetic_order": "none"}, "notes_on_the_results": {"notes": ["The plasma frequency is 4.17 eV in the ab plane and 3.46 along c, with a root mean square of 3.95. On their own k-mesh, these sums have 0.31 states per eV and atom at the Fermi level.", "The resistivity times λ is 18.5 × 10⁻¹⁶ Ω m² in the ab plane and 27.0 along c, with a harmonic mean of 20.7."]}, "run_times": {"this_property": ["r²SCAN single point with band energies, 6 runs (5 atoms, 512 k-points): from 13 s (bands at 89 k-points) to 19 s (bands at 320 k-points) on 4 vCPUs (AMD EPYC), summing to 1.8 min.", "r²SCAN single point with band energies, 4 runs (5 atoms, 512 k-points): from 13 s (bands at 444 k-points) to 24 s (bands at 1,224 k-points) on 16 vCPUs, summing to 79 s.", "BoltzTraP2, band interpolation and Boltzmann transport, 4 runs (5 atoms, 4 bands): from 6 s (180 irreducible k-points) to 17 s (1,224 irreducible k-points) on 4 vCPUs, summing to 41 s.", "BoltzTraP2, band interpolation and Boltzmann transport (5 atoms, 4 bands, 3,520 irreducible k-points): 59 s on 32 vCPUs (AMD EPYC).", "Together these used 62 vCPU-minutes."]}}